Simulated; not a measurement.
{"formula": "Ba2Au4In3Ga", "space_group": "P-4m2", "property": "plasma frequency and Fermi velocity", "method": {"name": "r²SCAN", "program": "The DFT code and BoltzTraP2 26.3.1", "known_error": "In our tests on 28 metals, its plasma frequencies missed the measured ones by 13% in the median and were mostly too high, most of all in the magnets Fe and FeSn, at 1.7 and 2.6 times the measured."}, "notes": ["BoltzTraP2 interpolated the bands from 544 irreducible k-points. The sums over the Fermi surface are at 300 K, without spin–orbit coupling. The plasma frequency is Drude's, unscreened. All electrons are taken to have one mean free path λ, which isn't calculated. Correlations that make electrons heavier are left out."], "values": {"plasma_frequency_eV": 4.4, "rms_fermi_velocity_1e5_m_per_s": 5.88, "resistivity_times_mean_free_path_1e-16_ohm_m2": 15.8, "lowest_plasma_frequency_eV": 3.36, "highest_plasma_frequency_eV": 4.84, "resistivity_times_mean_free_path_along_best_axis_1e-16_ohm_m2": 12.6, "resistivity_times_mean_free_path_along_worst_axis_1e-16_ohm_m2": 31.7}, "structure": {"cell": {"a": 4.856, "c": 10.861}, "sites": [["Ba", "2g", 0, 0.5, 0.2502], ["Au", "1a", 0, 0, 0], ["Au", "1b", 0.5, 0.5, 0], ["Au", "2g", 0, 0.5, 0.6203], ["In", "1c", 0.5, 0.5, 0.5], ["In", "2g", 0, 0.5, 0.876], ["Ga", "1d", 0, 0, 0.5]], "relaxed_in": "r²SCAN", "starting_structure": "a calculated one from the Alexandria database"}, "ground_state": {"method": "r²SCAN", "program": "dft", "energy_above_hull_meV_per_atom": 28, "magnetic_order": "none"}, "notes_on_the_results": {"notes": ["The plasma frequency is 4.84 eV in the ab plane and 3.36 along c, with a root mean square of 4.40. On their own k-mesh, these sums have 0.55 states per eV and atom at the Fermi level.", "The resistivity times λ is 12.6 × 10⁻¹⁶ Ω m² in the ab plane and 31.7 along c, with a harmonic mean of 15.8."]}, "run_times": {"this_property": ["r²SCAN single point with band energies (10 atoms, 192 k-points, bands at 40 k-points): 30 s on 4 vCPUs (AMD EPYC).", "r²SCAN single point with band energies, 6 runs (10 atoms, 192 k-points): from 18 s (bands at 216 k-points) to 45 s (bands at 320 k-points) on 16 vCPUs (AMD EPYC), summing to 3.2 min.", "BoltzTraP2, band interpolation and Boltzmann transport, 4 runs (10 atoms, 7 bands): from 4 s (92 irreducible k-points) to 6 s (216 irreducible k-points) on 4 vCPUs (AMD EPYC), summing to 21 s.", "Together these used 55 vCPU-minutes."]}}